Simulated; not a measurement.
{"formula": "SrMn2Cl6", "space_group": "P-31m", "property": "magnetic ground state among collinear orders", "method": {"name": "r²SCAN+U+rVV10 (U = 1.7 eV on Mn)", "program": "dft", "known_error": "On oxides and halides with a U in our tests, it told rightly whether a magnet has a net moment or is an antiferromagnet in 158 of 184, missed measured ordered moments by 0.3 μB on average, and gave an order to 10 of 11 that really have none. Its competing phases and elements may have used any of our builds. Put on one zero, their energies agreed within 0.13 meV per atom in nine of ten, but about one magnetic run in fifty ended in another state."}, "notes": ["The moments are spins alone, and a site's is that within a sphere whose radius is about 0.4 of its atom's shortest bond.", "In our tests on five chlorides and bromides, the gap in r²SCAN with a U was up to 1.5 eV too narrow."], "caution": "Some of these results are doubtful; see the notes after them.", "values": {"magnetic_order": "antiferromagnetic", "kind_of_order_is_decided_in_this_method": false, "net_moment_μB_per_formula_unit": 0.0, "site_moments_μB": {"Mn": [4.5, -4.5], "Cl": [0.05, -0.05]}, "list_of_orders": [{"order": "the ground state's order (spins opposed in none of the Mn–Mn pairs at 3.77 Å and all at 6.22 Å)", "energy_meV_per_magnetic_atom": -0.4}, {"order": "parallel spins", "energy_meV_per_magnetic_atom": 0}, {"order": "spins opposed in 1/3 of the Mn–Mn pairs at 3.77 Å and none at 6.22 Å", "energy_meV_per_magnetic_atom": 1.1}, {"order": "spins opposed in 1/3 of the Mn–Mn pairs at 3.77 Å and all at 6.22 Å", "energy_meV_per_magnetic_atom": 1.2}, {"order": "spins opposed in all of the Mn–Mn pairs at 3.77 Å and all at 6.22 Å", "energy_meV_per_magnetic_atom": 3.8}]}, "structure": {"cell": {"a": 6.527, "c": 6.221}, "sites": [["Sr", "1a", 0, 0, 0], ["Mn", "2d", "1/3", "2/3", 0.5], ["Cl", "6k", 0.3618, 0, 0.2691]], "relaxed_in": "r²SCAN+U+rVV10 (U = 1.7 eV on Mn)", "starting_structure": "a guess, made by putting other elements into another crystal's structure, and relaxing or resizing it with learned potentials"}, "ground_state": {"method": "r²SCAN+U+rVV10", "program": "dft", "energy_above_hull_meV_per_atom": 18}, "notes_on_the_results": {"notes": ["By their coarse meshes of k-points, the list's energies can be several meV off.", "The magnetic order is undecided, since the lowest states are too close to rank with confidence. One of them has a net moment of 10.0 μB per formula unit, and the values are for another. Spins are parallel out to 3.77 Å, and opposed in all of the Mn–Mn pairs at 6.22 Å and in none at 6.53 Å. The spins form alternating (001) layers, 6.2 Å apart.", "This is the lowest state found from eight collinear starts. The list's distances and energies, per Mn, are from rougher runs with fewer k-points, on the structure relaxed from parallel spins. With the full k-points, and relaxed only where that promised a gain, this state lies 0.4 meV per Mn below parallel spins. Relaxing this order promised next to no gain, so its structure is the one to which the parallel start relaxed. The gap depends on the order: in r²SCAN+U+rVV10 and on the same k-points, another state, with a net moment of 10.0 μB per formula unit, has a gap that is 0.12 eV narrower. In the rougher runs, an opposed order at +1.1 meV per Mn has a gap in r²SCAN+U+rVV10 that is 0.22 eV wider than parallel spins'. The list leaves out further states, from +2.6 up."]}}